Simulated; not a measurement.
{"material": "amorphous Sc₀.₇Nb₀.₃O₁.₈ on GaN", "family": "amorphous insulators on GaN and silicon carbide", "design": {"channel": "GaN", "host": "Sc", "guest": "Nb", "share": 0.3, "nitrogen": 0}, "what": "one periodic stack of amorphous Sc₀.₇Nb₀.₃O₁.₈ and GaN(0001), with two interfaces", "formula": "Ga120Nb12Sc28H18N120O81", "method": "Quenched from the melt with the learned potential PET-MAD, and partly relaxed in r²SCAN with the channel's inner planes held. The barriers use this stack's line-up, HSE06 edges for the channel, and dielectric-dependent PBE0 edges for the vibrating glass. The channel is two mirrored halves, whose backs are capped with hydrogen and face each other across a gap.", "check_against_measurements": {"summary": "Barriers for holes were compared with 18 photoemission values from three groups, mostly of simple oxides on GaN. A change of insulator within one group's values was 0.63 eV off, against 1.03 eV for predicting no change, but among the metal oxides alone it was hardly better than predicting no change. Barriers for electrons failed the same check (1.6 eV off, no better than no change), and oxynitrides, the interface's own dipole and the other properties are unchecked.", "properties": {"barrier for holes": {"bar": "missed, with an error in a change of 0.63 eV, where 0.5 was allowed and predicting no change gives 1.03", "least_change_taken_as_resolved": "0.65 eV"}}, "failed": {"barrier for electrons": "an error in a change of 1.63 eV, against a bar of 0.50 and 1.60 for predicting no change"}}, "known_limit": "Against 12 measured cases on GaN and SiC, ten of this method's conduction edges were within about 0.8 eV, as often high as low. MgO's was about 3 eV too low, and that of an oxide of Al and Ti 1.5 eV too high. So a change in the barrier for electrons between insulators was no better than predicting none.", "caveats": ["By our own rule, a cell is partly crystallised if its cations' strongest Bragg peak is over half a perfect crystal's. Glassy ones have 0.15 to 0.4 of it, and some lie between.", "The hybrid's gaps of these glasses can miss those of real films by about 2 eV either way. Silica's is 9.9 eV against a measured 8.9 (Afanas'ev and Stesmans, 2000), and MgO's barriers on GaN are 2.3 eV for holes and 0.1 for electrons, against a measured 1.2 and 2.8 (Supardan and colleagues, 2019)."], "quench_ps": 13.8, "partly_crystallised": false, "strongest_bragg_peak_of_the_cations": 0.331, "barriers_ev": {"electrons": 1.127, "holes": 1.167}, "r2scan_gap_at_one_k_point_ev": 1.602, "largest_force_left_ev_angstrom": 0.066, "structure_from_learned_potential": {"lattice_angstrom": [[9.567, 5.524, 0.0], [-9.567, 5.524, 0.0], [0.0, 0.0, 49.424]], "sites_fractional": [["Ga", 0.0038, 0.5077, 0.5669], ["Ga", 0.1713, 0.8417, 0.5665], ["Ga", 0.0004, 0.0059, 0.567], ["Ga", 0.1659, 0.3341, 0.5687], ["Ga", 0.3329, 0.6691, 0.5658], ["Ga", 0.3306, 0.1729, 0.5687], ["Ga", 0.4974, 0.5038, 0.5698], ["Ga", 0.6623, 0.8322, 0.5673], ["Ga", 0.5026, 0.0047, 0.5679], ["Ga", 0.6714, 0.3385, 0.565], ["Ga", 0.8382, 0.6715, 0.5686], ["Ga", 0.8315, 0.1677, 0.5672], ["N", 0.1688, 0.6724, 0.5538], ["N", 0.3385, 0.0101, 0.5546], ["N", 0.1662, 0.1703, 0.5541], ["N", 0.3317, 0.5003, 0.555], ["N", 0.4996, 0.8367, 0.5544], ["N", 0.5012, 0.3391, 0.5562], ["N", 0.6673, 0.6668, 0.5561], ["N", 0.8295, 0.9988, 0.5546], ["N", 0.6672, 0.1698, 0.554], ["N", 0.8379, 0.5077, 0.5537], ["N", 0.0015, 0.8383, 0.555], ["N", 0.9998, 0.3368, 0.5559], ["Ga", 0.1669, 0.6675, 0.5146], ["Ga", 0.3346, 0.0019, 0.5153], ["Ga", 0.1669, 0.1671, 0.5151], ["Ga", 0.3331, 0.4993, 0.5154], ["Ga", 0.5002, 0.8342, 0.5149], ["Ga", 0.4994, 0.334, 0.5157], ["Ga", 0.6667, 0.6661, 0.5158], ["Ga", 0.8328, 0.9995, 0.5151], ["Ga", 0.6665, 0.1664, 0.5148], ["Ga", 0.8345, 0.5018, 0.5146], ["Ga", 1.0, 0.8337, 0.5153], ["Ga", 0.0003, 0.3338, 0.5156], ["N", 0.0, 0.5, 0.5022], ["N", 0.1667, 0.8333, 0.5022], ["N", 0.0, 0.0, 0.5022], ["N", 0.1667, 0.3333, 0.5022], ["N", 0.3333, 0.6667, 0.5022], ["N", 0.3333, 0.1667, 0.5022], ["N", 0.5, 0.5, 0.5022], ["N", 0.6667, 0.8333, 0.5022], ["N", 0.5, 0.0, 0.5022], ["N", 0.6667, 0.3333, 0.5022], ["N", 0.8333, 0.6667, 0.5022], ["N", 0.8333, 0.1667, 0.5022], ["Ga", 0.0, 0.5, 0.4626], ["Ga", 0.1667, 0.8333, 0.4626], ["Ga", 0.0, 0.0, 0.4626], ["Ga", 0.1667, 0.3333, 0.4626], ["Ga", 0.3333, 0.6667, 0.4626], ["Ga", 0.3333, 0.1667, 0.4626], ["Ga", 0.5, 0.5, 0.4626], ["Ga", 0.6667, 0.8333, 0.4626], ["Ga", 0.5, 0.0, 0.4626], ["Ga", 0.6667, 0.3333, 0.4626], ["Ga", 0.8333, 0.6667, 0.4626], ["Ga", 0.8333, 0.1667, 0.4626], ["N", 0.1667, 0.6667, 0.4496], ["N", 0.3333, 1.0, 0.4496], ["N", 0.1667, 0.1667, 0.4496], ["N", 0.3333, 0.5, 0.4496], ["N", 0.5, 0.8333, 0.4496], ["N", 0.5, 0.3333, 0.4496], ["N", 0.6667, 0.6667, 0.4496], ["N", 0.8333, 1.0, 0.4496], ["N", 0.6667, 0.1667, 0.4496], ["N", 0.8333, 0.5, 0.4496], ["N", 0.0, 0.8333, 0.4496], ["N", 1.0, 0.3333, 0.4496], ["Ga", 0.1667, 0.6667, 0.41], ["Ga", 0.3333, 1.0, 0.41], ["Ga", 0.1667, 0.1667, 0.41], ["Ga", 0.3333, 0.5, 0.41], ["Ga", 0.5, 0.8333, 0.41], ["Ga", 0.5, 0.3333, 0.41], ["Ga", 0.6667, 0.6667, 0.41], ["Ga", 0.8333, 1.0, 0.41], ["Ga", 0.6667, 0.1667, 0.41], ["Ga", 0.8333, 0.5, 0.41], ["Ga", 0.0, 0.8333, 0.41], ["Ga", 1.0, 0.3333, 0.41], ["N", 0.0, 0.5, 0.3971], ["N", 0.1667, 0.8333, 0.3971], ["N", 0.0, 0.0, 0.3971], ["N", 0.1667, 0.3333, 0.3971], ["N", 0.3333, 0.6667, 0.3971], ["N", 0.3333, 0.1667, 0.3971], ["N", 0.5, 0.5, 0.3971], ["N", 0.6667, 0.8333, 0.3971], ["N", 0.5, 0.0, 0.3971], ["N", 0.6667, 0.3333, 0.3971], ["N", 0.8333, 0.6667, 0.3971], ["N", 0.8333, 0.1667, 0.3971], ["Ga", 0.0, 0.5, 0.3575], ["Ga", 0.1667, 0.8333, 0.3575], ["Ga", 0.0, 0.0, 0.3575], ["Ga", 0.1667, 0.3333, 0.3575], ["Ga", 0.3333, 0.6667, 0.3575], ["Ga", 0.3333, 0.1667, 0.3575], ["Ga", 0.5, 0.5, 0.3575], ["Ga", 0.6667, 0.8333, 0.3575], ["Ga", 0.5, 0.0, 0.3575], ["Ga", 0.6667, 0.3333, 0.3575], ["Ga", 0.8333, 0.6667, 0.3575], ["Ga", 0.8333, 0.1667, 0.3575], ["N", 0.1667, 0.6667, 0.3445], ["N", 0.3333, 1.0, 0.3445], ["N", 0.1667, 0.1667, 0.3445], ["N", 0.3333, 0.5, 0.3445], ["N", 0.5, 0.8333, 0.3445], ["N", 0.5, 0.3333, 0.3445], ["N", 0.6667, 0.6667, 0.3445], ["N", 0.8333, 1.0, 0.3445], ["N", 0.6667, 0.1667, 0.3445], ["N", 0.8333, 0.5, 0.3445], ["N", 0.0, 0.8333, 0.3445], ["N", 1.0, 0.3333, 0.3445], ["H", 0.3333, 1.0, 0.3239], ["H", 0.1667, 0.1667, 0.3239], ["H", 0.3333, 0.5, 0.3239], ["H", 0.5, 0.8333, 0.3239], ["H", 0.6667, 0.6667, 0.3239], ["H", 0.6667, 0.1667, 0.3239], ["H", 0.8333, 0.5, 0.3239], ["H", 0.0, 0.8333, 0.3239], ["H", 1.0, 0.3333, 0.3239], ["Ga", 0.004, 0.5003, 0.9979], ["Ga", 0.1698, 0.837, 0.0008], ["Ga", 0.0023, 0.0003, 0.9999], ["Ga", 0.1691, 0.3352, 0.9979], ["Ga", 0.3354, 0.6666, 0.999], ["Ga", 0.3358, 0.1695, 0.9983], ["Ga", 0.5036, 0.5004, 0.9999], ["Ga", 0.6683, 0.8346, 0.9998], ["Ga", 0.5011, 0.0037, 0.0002], ["Ga", 0.671, 0.3373, 0.9998], ["Ga", 0.8382, 0.6695, 0.0006], ["Ga", 0.8359, 0.1685, 0.0004], ["N", 0.1689, 0.6678, 0.0118], ["N", 0.3354, 0.0027, 0.0132], ["N", 0.1677, 0.1692, 0.0119], ["N", 0.3352, 0.4997, 0.0124], ["N", 0.5013, 0.8352, 0.0124], ["N", 0.5033, 0.335, 0.0127], ["N", 0.6698, 0.6685, 0.0128], ["N", 0.835, 0.0013, 0.0127], ["N", 0.6693, 0.1685, 0.0129], ["N", 0.8395, 0.5034, 0.0128], ["N", 0.0027, 0.8353, 0.0136], ["N", 0.0033, 0.3348, 0.0123], ["Ga", 0.1667, 0.6664, 0.0519], ["Ga", 0.3338, 0.0008, 0.0524], ["Ga", 0.1671, 0.1675, 0.0518], ["Ga", 0.3333, 0.4996, 0.052], ["Ga", 0.5, 0.8335, 0.0522], ["Ga", 0.5004, 0.3333, 0.0522], ["Ga", 0.667, 0.6668, 0.0524], ["Ga", 0.8336, 0.0001, 0.0524], ["Ga", 0.667, 0.167, 0.0524], ["Ga", 0.8346, 0.5004, 0.0522], ["Ga", 0.0003, 0.8336, 0.0528], ["Ga", 0.001, 0.334, 0.052], ["N", 0.0, 0.5, 0.0655], ["N", 0.1667, 0.8333, 0.0655], ["N", 0.0, 0.0, 0.0655], ["N", 0.1667, 0.3333, 0.0655], ["N", 0.3333, 0.6667, 0.0655], ["N", 0.3333, 0.1667, 0.0655], ["N", 0.5, 0.5, 0.0655], ["N", 0.6667, 0.8333, 0.0655], ["N", 0.5, 0.0, 0.0655], ["N", 0.6667, 0.3333, 0.0655], ["N", 0.8333, 0.6667, 0.0655], ["N", 0.8333, 0.1667, 0.0655], ["Ga", 0.0, 0.5, 0.1051], ["Ga", 0.1667, 0.8333, 0.1051], ["Ga", 0.0, 0.0, 0.1051], ["Ga", 0.1667, 0.3333, 0.1051], ["Ga", 0.3333, 0.6667, 0.1051], ["Ga", 0.3333, 0.1667, 0.1051], ["Ga", 0.5, 0.5, 0.1051], ["Ga", 0.6667, 0.8333, 0.1051], ["Ga", 0.5, 0.0, 0.1051], ["Ga", 0.6667, 0.3333, 0.1051], ["Ga", 0.8333, 0.6667, 0.1051], ["Ga", 0.8333, 0.1667, 0.1051], ["N", 0.1667, 0.6667, 0.118], ["N", 0.3333, 1.0, 0.118], ["N", 0.1667, 0.1667, 0.118], ["N", 0.3333, 0.5, 0.118], ["N", 0.5, 0.8333, 0.118], ["N", 0.5, 0.3333, 0.118], ["N", 0.6667, 0.6667, 0.118], ["N", 0.8333, 1.0, 0.118], ["N", 0.6667, 0.1667, 0.118], ["N", 0.8333, 0.5, 0.118], ["N", 0.0, 0.8333, 0.118], ["N", 1.0, 0.3333, 0.118], ["Ga", 0.1667, 0.6667, 0.1576], ["Ga", 0.3333, 1.0, 0.1576], ["Ga", 0.1667, 0.1667, 0.1576], ["Ga", 0.3333, 0.5, 0.1576], ["Ga", 0.5, 0.8333, 0.1576], ["Ga", 0.5, 0.3333, 0.1576], ["Ga", 0.6667, 0.6667, 0.1576], ["Ga", 0.8333, 1.0, 0.1576], ["Ga", 0.6667, 0.1667, 0.1576], ["Ga", 0.8333, 0.5, 0.1576], ["Ga", 0.0, 0.8333, 0.1576], ["Ga", 1.0, 0.3333, 0.1576], ["N", 0.0, 0.5, 0.1706], ["N", 0.1667, 0.8333, 0.1706], ["N", 0.0, 0.0, 0.1706], ["N", 0.1667, 0.3333, 0.1706], ["N", 0.3333, 0.6667, 0.1706], ["N", 0.3333, 0.1667, 0.1706], ["N", 0.5, 0.5, 0.1706], ["N", 0.6667, 0.8333, 0.1706], ["N", 0.5, 0.0, 0.1706], ["N", 0.6667, 0.3333, 0.1706], ["N", 0.8333, 0.6667, 0.1706], ["N", 0.8333, 0.1667, 0.1706], ["Ga", 0.0, 0.5, 0.2102], ["Ga", 0.1667, 0.8333, 0.2102], ["Ga", 0.0, 0.0, 0.2102], ["Ga", 0.1667, 0.3333, 0.2102], ["Ga", 0.3333, 0.6667, 0.2102], ["Ga", 0.3333, 0.1667, 0.2102], ["Ga", 0.5, 0.5, 0.2102], ["Ga", 0.6667, 0.8333, 0.2102], ["Ga", 0.5, 0.0, 0.2102], ["Ga", 0.6667, 0.3333, 0.2102], ["Ga", 0.8333, 0.6667, 0.2102], ["Ga", 0.8333, 0.1667, 0.2102], ["N", 0.1667, 0.6667, 0.2231], ["N", 0.3333, 1.0, 0.2231], ["N", 0.1667, 0.1667, 0.2231], ["N", 0.3333, 0.5, 0.2231], ["N", 0.5, 0.8333, 0.2231], ["N", 0.5, 0.3333, 0.2231], ["N", 0.6667, 0.6667, 0.2231], ["N", 0.8333, 1.0, 0.2231], ["N", 0.6667, 0.1667, 0.2231], ["N", 0.8333, 0.5, 0.2231], ["N", 0.0, 0.8333, 0.2231], ["N", 1.0, 0.3333, 0.2231], ["H", 0.3333, 1.0, 0.2438], ["H", 0.1667, 0.1667, 0.2438], ["H", 0.3333, 0.5, 0.2438], ["H", 0.5, 0.8333, 0.2438], ["H", 0.6667, 0.6667, 0.2438], ["H", 0.6667, 0.1667, 0.2438], ["H", 0.8333, 0.5, 0.2438], ["H", 0.0, 0.8333, 0.2438], ["H", 1.0, 0.3333, 0.2438], ["O", 0.8272, 0.3392, 0.9166], ["O", 0.6687, 0.8354, 0.962], ["O", 0.6016, 0.9692, 0.7109], ["Sc", 0.6487, 0.296, 0.6731], ["Nb", 0.3434, 0.3491, 0.868], ["Sc", 0.4881, 0.8394, 0.9401], ["O", 0.4194, 0.7514, 0.8016], ["O", 0.2678, 0.6158, 0.655], ["Sc", 0.8877, 0.4752, 0.7271], ["O", 0.3193, 0.1802, 0.6063], ["O", 0.3915, 0.3111, 0.7309], ["O", 0.3451, 0.8634, 0.9196], ["Nb", 0.1613, 0.6152, 0.7835], ["Nb", 0.6154, 0.1086, 0.7318], ["O", 0.6675, 0.0016, 0.9185], ["O", 0.5192, 0.3809, 0.6808], ["O", 0.5092, 0.8465, 0.647], ["Sc", 0.6749, 0.3384, 0.8891], ["O", 0.7832, 0.5031, 0.6945], ["O", 0.8464, 0.8338, 0.9186], ["O", 0.6432, 0.6646, 0.8716], ["O", 0.9607, 0.8329, 0.8706], ["O", 0.3387, 0.4373, 0.8994], ["O", 0.0131, 0.2106, 0.6555], ["Sc", 0.3553, 0.0495, 0.9368], ["O", 0.6847, 0.1167, 0.6612], ["O", 0.0001, 0.6925, 0.9167], ["Nb", 0.0263, 0.8522, 0.9392], ["Nb", 0.6831, 0.0157, 0.6299], ["Nb", 0.5532, 0.4599, 0.744], ["O", 0.4764, 0.5149, 0.6076], ["O", 0.0003, 0.5317, 0.7609], ["O", 0.2764, 0.2437, 0.657], ["Sc", 0.8537, 0.5081, 0.9409], ["O", 0.3382, 0.1695, 0.9622], ["O", 0.5264, 0.8456, 0.859], ["Sc", 0.3388, 0.7983, 0.8398], ["Sc", 0.1945, 0.7085, 0.6253], ["Nb", 0.8461, 0.4984, 0.6253], ["O", 0.6266, 0.8051, 0.6055], ["O", 0.7001, 0.3464, 0.9633], ["O", 0.9808, 0.9726, 0.9625], ["Sc", 0.8339, 0.9983, 0.9388], ["Sc", 0.4708, 0.9441, 0.679], ["Nb", 0.8048, 0.67, 0.8829], ["O", 0.4972, 0.1335, 0.6963], ["O", 0.8497, 0.7535, 0.6698], ["O", 0.074, 0.9764, 0.6475], ["O", 0.0019, 0.4849, 0.9604], ["O", 0.4815, 0.298, 0.8647], ["O", 0.1561, 0.3046, 0.6057], ["O", 0.161, 0.8589, 0.9633], ["O", 0.7277, 0.3714, 0.6013], ["Sc", 0.8849, 0.8509, 0.6303], ["Sc", 0.3626, 0.038, 0.6241], ["O", 0.4268, 0.0319, 0.7458], ["O", 0.1817, 0.1872, 0.8629], ["Sc", 0.461, 0.936, 0.7825], ["O", 0.045, 0.4525, 0.698], ["O", 0.8554, 0.0334, 0.8658], ["O", 0.6408, 0.1699, 0.8653], ["O", 0.2069, 0.8613, 0.6029], ["Sc", 0.4657, 0.3643, 0.6381], ["Sc", 0.3505, 0.1985, 0.6966], ["O", 0.8529, 0.3772, 0.6522], ["Sc", 0.0047, 0.0315, 0.8833], ["Sc", 0.9029, 0.2686, 0.6774], ["Sc", 0.4094, 0.568, 0.8033], ["Nb", 0.4727, 0.6732, 0.629], ["O", 0.1989, 0.9958, 0.7046], ["O", 0.8454, 0.6734, 0.9624], ["O", 0.6222, 0.6068, 0.7173], ["O", 0.6564, 0.0631, 0.7647], ["O", 0.9833, 0.1522, 0.9164], ["O", 0.0481, 0.6603, 0.6558], ["Sc", 0.452, 0.105, 0.8511], ["Sc", 0.0809, 0.8556, 0.6763], ["O", 0.3285, 0.6616, 0.6037], ["O", 0.3493, 0.6645, 0.9618], ["O", 0.798, 0.5165, 0.8668], ["O", 0.4338, 0.0037, 0.8163], ["O", 0.1571, 0.9783, 0.9148], ["Sc", 0.3533, 0.5049, 0.9421], ["O", 0.2671, 0.6694, 0.8731], ["O", 0.2625, 0.7859, 0.7636], ["O", 0.3798, 0.4922, 0.8424], ["O", 0.6932, 0.4961, 0.6451], ["O", 0.1474, 0.671, 0.8168], ["O", 0.8566, 0.6778, 0.6068], ["O", 0.8023, 0.1368, 0.6037], ["O", 0.3224, 0.7784, 0.7024], ["Sc", 0.6836, 0.0171, 0.8766], ["O", 0.0662, 0.7083, 0.7085], ["O", 0.0192, 0.5488, 0.6044], ["O", 0.7098, 0.5354, 0.9154], ["O", 0.5112, 0.5157, 0.9622], ["O", 0.5292, 0.1871, 0.9158], ["Nb", 0.1193, 0.1701, 0.6324], ["O", 0.9938, 0.0173, 0.6041], ["Sc", 0.4565, 0.6653, 0.8792], ["Sc", 0.6731, 0.6668, 0.9405], ["Nb", 0.6861, 0.5896, 0.6818], ["O", 0.7905, 0.9498, 0.6441], ["O", 0.5217, 0.5251, 0.776], ["Sc", 0.9958, 0.3138, 0.9386], ["O", 0.538, 0.6074, 0.6574], ["O", 0.8409, 0.1662, 0.9618], ["O", 0.7817, 0.2663, 0.7114], ["O", 0.5124, 0.2129, 0.6423], ["O", 0.6897, 0.4095, 0.7455], ["O", 0.5038, 0.0135, 0.9623], ["O", 0.5142, 0.0085, 0.6055], ["Nb", 0.1597, 0.6306, 0.6837], ["Sc", 0.6683, 0.1796, 0.9406], ["O", 0.2893, 0.8998, 0.6561], ["Sc", 0.1986, 0.7832, 0.8932], ["Sc", 0.2462, 0.8701, 0.7289], ["O", 0.2995, 0.9261, 0.8638], ["O", 0.1724, 0.3577, 0.9599], ["O", 0.5063, 0.6843, 0.9191], ["O", 0.2296, 0.4909, 0.7845]]}, "structure_after_r2scan": {"lattice_angstrom": [[9.567, 5.524, 0.0], [-9.567, 5.524, 0.0], [0.0, 0.0, 49.424]], "sites_fractional": [["Ga", 0.0041, 0.5046, 0.567], ["Ga", 0.1714, 0.8385, 0.5669], ["Ga", 0.0006, 0.0029, 0.5673], ["Ga", 0.1665, 0.3312, 0.5692], ["Ga", 0.3338, 0.6662, 0.566], ["Ga", 0.3313, 0.1698, 0.5688], ["Ga", 0.4983, 0.5013, 0.5698], ["Ga", 0.6628, 0.8295, 0.5676], ["Ga", 0.503, 0.0014, 0.5683], ["Ga", 0.6718, 0.3357, 0.5654], ["Ga", 0.8386, 0.6684, 0.569], ["Ga", 0.8318, 0.1648, 0.5676], ["N", 0.1694, 0.6697, 0.554], ["N", 0.3388, 0.007, 0.5549], ["N", 0.1667, 0.1678, 0.5543], ["N", 0.3322, 0.4974, 0.5551], ["N", 0.5001, 0.834, 0.5545], ["N", 0.5019, 0.3366, 0.5562], ["N", 0.6683, 0.6648, 0.5561], ["N", 0.83, 0.9966, 0.5548], ["N", 0.6676, 0.1672, 0.5542], ["N", 0.8382, 0.5049, 0.554], ["N", 0.002, 0.8355, 0.5552], ["N", 0.0003, 0.3338, 0.556], ["Ga", 0.167, 0.6673, 0.5148], ["Ga", 0.3346, 0.0016, 0.5155], ["Ga", 0.1669, 0.1669, 0.5152], ["Ga", 0.333, 0.4989, 0.5154], ["Ga", 0.5002, 0.834, 0.515], ["Ga", 0.4995, 0.3338, 0.5158], ["Ga", 0.6669, 0.666, 0.5159], ["Ga", 0.8328, 0.9993, 0.5152], ["Ga", 0.6665, 0.1661, 0.5149], ["Ga", 0.8345, 0.5016, 0.5148], ["Ga", 0.0, 0.8334, 0.5155], ["Ga", 0.0004, 0.3333, 0.5157], ["N", 0.0, 0.5, 0.5022], ["N", 0.1667, 0.8333, 0.5022], ["N", 0.0, 0.0, 0.5022], ["N", 0.1667, 0.3333, 0.5022], ["N", 0.3333, 0.6667, 0.5022], ["N", 0.3333, 0.1667, 0.5022], ["N", 0.5, 0.5, 0.5022], ["N", 0.6667, 0.8333, 0.5022], ["N", 0.5, 0.0, 0.5022], ["N", 0.6667, 0.3333, 0.5022], ["N", 0.8333, 0.6667, 0.5022], ["N", 0.8333, 0.1667, 0.5022], ["Ga", 0.0, 0.5, 0.4626], ["Ga", 0.1667, 0.8333, 0.4626], ["Ga", 0.0, 0.0, 0.4626], ["Ga", 0.1667, 0.3333, 0.4626], ["Ga", 0.3333, 0.6667, 0.4626], ["Ga", 0.3333, 0.1667, 0.4626], ["Ga", 0.5, 0.5, 0.4626], ["Ga", 0.6667, 0.8333, 0.4626], ["Ga", 0.5, 0.0, 0.4626], ["Ga", 0.6667, 0.3333, 0.4626], ["Ga", 0.8333, 0.6667, 0.4626], ["Ga", 0.8333, 0.1667, 0.4626], ["N", 0.1667, 0.6667, 0.4496], ["N", 0.3333, 1.0, 0.4496], ["N", 0.1667, 0.1667, 0.4496], ["N", 0.3333, 0.5, 0.4496], ["N", 0.5, 0.8333, 0.4496], ["N", 0.5, 0.3333, 0.4496], ["N", 0.6667, 0.6667, 0.4496], ["N", 0.8333, 1.0, 0.4496], ["N", 0.6667, 0.1667, 0.4496], ["N", 0.8333, 0.5, 0.4496], ["N", 0.0, 0.8333, 0.4496], ["N", 1.0, 0.3333, 0.4496], ["Ga", 0.1667, 0.6667, 0.41], ["Ga", 0.3333, 1.0, 0.41], ["Ga", 0.1667, 0.1667, 0.41], ["Ga", 0.3333, 0.5, 0.41], ["Ga", 0.5, 0.8333, 0.41], ["Ga", 0.5, 0.3333, 0.41], ["Ga", 0.6667, 0.6667, 0.41], ["Ga", 0.8333, 1.0, 0.41], ["Ga", 0.6667, 0.1667, 0.41], ["Ga", 0.8333, 0.5, 0.41], ["Ga", 0.0, 0.8333, 0.41], ["Ga", 1.0, 0.3333, 0.41], ["N", 0.0, 0.5, 0.3971], ["N", 0.1667, 0.8333, 0.3971], ["N", 0.0, 0.0, 0.3971], ["N", 0.1667, 0.3333, 0.3971], ["N", 0.3333, 0.6667, 0.3971], ["N", 0.3333, 0.1667, 0.3971], ["N", 0.5, 0.5, 0.3971], ["N", 0.6667, 0.8333, 0.3971], ["N", 0.5, 0.0, 0.3971], ["N", 0.6667, 0.3333, 0.3971], ["N", 0.8333, 0.6667, 0.3971], ["N", 0.8333, 0.1667, 0.3971], ["Ga", 0.0, 0.5, 0.3575], ["Ga", 0.1667, 0.8333, 0.3575], ["Ga", 0.0, 0.0, 0.3575], ["Ga", 0.1667, 0.3333, 0.3575], ["Ga", 0.3333, 0.6667, 0.3575], ["Ga", 0.3333, 0.1667, 0.3575], ["Ga", 0.5, 0.5, 0.3575], ["Ga", 0.6667, 0.8333, 0.3575], ["Ga", 0.5, 0.0, 0.3575], ["Ga", 0.6667, 0.3333, 0.3575], ["Ga", 0.8333, 0.6667, 0.3575], ["Ga", 0.8333, 0.1667, 0.3575], ["N", 0.1667, 0.6667, 0.3445], ["N", 0.3333, 1.0, 0.3445], ["N", 0.1667, 0.1667, 0.3445], ["N", 0.3333, 0.5, 0.3445], ["N", 0.5, 0.8333, 0.3445], ["N", 0.5, 0.3333, 0.3445], ["N", 0.6667, 0.6667, 0.3445], ["N", 0.8333, 1.0, 0.3445], ["N", 0.6667, 0.1667, 0.3445], ["N", 0.8333, 0.5, 0.3445], ["N", 0.0, 0.8333, 0.3445], ["N", 1.0, 0.3333, 0.3445], ["H", 0.3333, 1.0, 0.3239], ["H", 0.1667, 0.1667, 0.3239], ["H", 0.3333, 0.5, 0.3239], ["H", 0.5, 0.8333, 0.3239], ["H", 0.6667, 0.6667, 0.3239], ["H", 0.6667, 0.1667, 0.3239], ["H", 0.8333, 0.5, 0.3239], ["H", 0.0, 0.8333, 0.3239], ["H", 1.0, 0.3333, 0.3239], ["Ga", 0.0, 0.4975, 0.9979], ["Ga", 0.1658, 0.8343, 0.001], ["Ga", 0.9985, 0.9975, 0.9999], ["Ga", 0.1649, 0.3328, 0.9981], ["Ga", 0.3319, 0.664, 0.9993], ["Ga", 0.3322, 0.1666, 0.9988], ["Ga", 0.4996, 0.4981, 0.0001], ["Ga", 0.6644, 0.8318, 0.9997], ["Ga", 0.4969, 0.0002, 0.0004], ["Ga", 0.6671, 0.3343, 0.0001], ["Ga", 0.834, 0.6667, 0.0006], ["Ga", 0.8322, 0.1659, 0.0005], ["N", 0.1654, 0.6653, 0.0119], ["N", 0.3318, 0.9998, 0.0134], ["N", 0.164, 0.1667, 0.0119], ["N", 0.3316, 0.4973, 0.0126], ["N", 0.4981, 0.8327, 0.0126], ["N", 0.4999, 0.3328, 0.0128], ["N", 0.6663, 0.6662, 0.0128], ["N", 0.8317, 0.9987, 0.0127], ["N", 0.6658, 0.1656, 0.013], ["N", 0.836, 0.501, 0.0128], ["N", 0.9989, 0.8328, 0.0137], ["N", 0.9996, 0.3324, 0.0124], ["Ga", 0.1662, 0.6661, 0.0519], ["Ga", 0.3333, 0.0004, 0.0525], ["Ga", 0.1665, 0.1672, 0.0517], ["Ga", 0.3328, 0.4993, 0.0521], ["Ga", 0.4997, 0.8332, 0.0521], ["Ga", 0.4999, 0.3331, 0.0522], ["Ga", 0.6666, 0.6666, 0.0523], ["Ga", 0.8332, 0.9998, 0.0523], ["Ga", 0.6666, 0.1666, 0.0524], ["Ga", 0.8342, 0.5002, 0.0522], ["Ga", 0.9998, 0.8334, 0.0527], ["Ga", 0.0005, 0.3336, 0.052], ["N", 0.0, 0.5, 0.0655], ["N", 0.1667, 0.8333, 0.0655], ["N", 0.0, 0.0, 0.0655], ["N", 0.1667, 0.3333, 0.0655], ["N", 0.3333, 0.6667, 0.0655], ["N", 0.3333, 0.1667, 0.0655], ["N", 0.5, 0.5, 0.0655], ["N", 0.6667, 0.8333, 0.0655], ["N", 0.5, 0.0, 0.0655], ["N", 0.6667, 0.3333, 0.0655], ["N", 0.8333, 0.6667, 0.0655], ["N", 0.8333, 0.1667, 0.0655], ["Ga", 0.0, 0.5, 0.1051], ["Ga", 0.1667, 0.8333, 0.1051], ["Ga", 0.0, 0.0, 0.1051], ["Ga", 0.1667, 0.3333, 0.1051], ["Ga", 0.3333, 0.6667, 0.1051], ["Ga", 0.3333, 0.1667, 0.1051], ["Ga", 0.5, 0.5, 0.1051], ["Ga", 0.6667, 0.8333, 0.1051], ["Ga", 0.5, 0.0, 0.1051], ["Ga", 0.6667, 0.3333, 0.1051], ["Ga", 0.8333, 0.6667, 0.1051], ["Ga", 0.8333, 0.1667, 0.1051], ["N", 0.1667, 0.6667, 0.118], ["N", 0.3333, 1.0, 0.118], ["N", 0.1667, 0.1667, 0.118], ["N", 0.3333, 0.5, 0.118], ["N", 0.5, 0.8333, 0.118], ["N", 0.5, 0.3333, 0.118], ["N", 0.6667, 0.6667, 0.118], ["N", 0.8333, 1.0, 0.118], ["N", 0.6667, 0.1667, 0.118], ["N", 0.8333, 0.5, 0.118], ["N", 0.0, 0.8333, 0.118], ["N", 1.0, 0.3333, 0.118], ["Ga", 0.1667, 0.6667, 0.1576], ["Ga", 0.3333, 1.0, 0.1576], ["Ga", 0.1667, 0.1667, 0.1576], ["Ga", 0.3333, 0.5, 0.1576], ["Ga", 0.5, 0.8333, 0.1576], ["Ga", 0.5, 0.3333, 0.1576], ["Ga", 0.6667, 0.6667, 0.1576], ["Ga", 0.8333, 1.0, 0.1576], ["Ga", 0.6667, 0.1667, 0.1576], ["Ga", 0.8333, 0.5, 0.1576], ["Ga", 0.0, 0.8333, 0.1576], ["Ga", 1.0, 0.3333, 0.1576], ["N", 0.0, 0.5, 0.1706], ["N", 0.1667, 0.8333, 0.1706], ["N", 0.0, 0.0, 0.1706], ["N", 0.1667, 0.3333, 0.1706], ["N", 0.3333, 0.6667, 0.1706], ["N", 0.3333, 0.1667, 0.1706], ["N", 0.5, 0.5, 0.1706], ["N", 0.6667, 0.8333, 0.1706], ["N", 0.5, 0.0, 0.1706], ["N", 0.6667, 0.3333, 0.1706], ["N", 0.8333, 0.6667, 0.1706], ["N", 0.8333, 0.1667, 0.1706], ["Ga", 0.0, 0.5, 0.2102], ["Ga", 0.1667, 0.8333, 0.2102], ["Ga", 0.0, 0.0, 0.2102], ["Ga", 0.1667, 0.3333, 0.2102], ["Ga", 0.3333, 0.6667, 0.2102], ["Ga", 0.3333, 0.1667, 0.2102], ["Ga", 0.5, 0.5, 0.2102], ["Ga", 0.6667, 0.8333, 0.2102], ["Ga", 0.5, 0.0, 0.2102], ["Ga", 0.6667, 0.3333, 0.2102], ["Ga", 0.8333, 0.6667, 0.2102], ["Ga", 0.8333, 0.1667, 0.2102], ["N", 0.1667, 0.6667, 0.2231], ["N", 0.3333, 1.0, 0.2231], ["N", 0.1667, 0.1667, 0.2231], ["N", 0.3333, 0.5, 0.2231], ["N", 0.5, 0.8333, 0.2231], ["N", 0.5, 0.3333, 0.2231], ["N", 0.6667, 0.6667, 0.2231], ["N", 0.8333, 1.0, 0.2231], ["N", 0.6667, 0.1667, 0.2231], ["N", 0.8333, 0.5, 0.2231], ["N", 0.0, 0.8333, 0.2231], ["N", 1.0, 0.3333, 0.2231], ["H", 0.3333, 1.0, 0.2438], ["H", 0.1667, 0.1667, 0.2438], ["H", 0.3333, 0.5, 0.2438], ["H", 0.5, 0.8333, 0.2438], ["H", 0.6667, 0.6667, 0.2438], ["H", 0.6667, 0.1667, 0.2438], ["H", 0.8333, 0.5, 0.2438], ["H", 0.0, 0.8333, 0.2438], ["H", 1.0, 0.3333, 0.2438], ["O", 0.8147, 0.3288, 0.9169], ["O", 0.6597, 0.828, 0.9621], ["O", 0.5974, 0.9547, 0.7114], ["Sc", 0.6478, 0.2846, 0.6737], ["Nb", 0.3267, 0.3342, 0.8679], ["Sc", 0.4758, 0.8312, 0.9397], ["O", 0.4077, 0.7302, 0.8017], ["O", 0.2681, 0.6053, 0.6549], ["Sc", 0.8825, 0.458, 0.7268], ["O", 0.3208, 0.1738, 0.6065], ["O", 0.385, 0.2922, 0.7305], ["O", 0.3306, 0.8541, 0.9199], ["Nb", 0.1537, 0.5954, 0.7834], ["Nb", 0.6109, 0.0951, 0.7321], ["O", 0.6558, 0.9929, 0.9189], ["O", 0.519, 0.3709, 0.6809], ["O", 0.5099, 0.8366, 0.6473], ["Sc", 0.66, 0.3222, 0.889], ["O", 0.7806, 0.4917, 0.6948], ["O", 0.8377, 0.8278, 0.9187], ["O", 0.6356, 0.6556, 0.8726], ["O", 0.9551, 0.819, 0.8712], ["O", 0.3283, 0.4239, 0.8995], ["O", 0.0135, 0.1991, 0.6557], ["Sc", 0.3431, 0.0403, 0.9367], ["O", 0.6845, 0.1054, 0.6611], ["O", 0.9873, 0.682, 0.9168], ["Nb", 0.0138, 0.8418, 0.9396], ["Nb", 0.6826, 0.0057, 0.6295], ["Nb", 0.5472, 0.4403, 0.7436], ["O", 0.4802, 0.5096, 0.6076], ["O", 0.9939, 0.5131, 0.7605], ["O", 0.2775, 0.2357, 0.6569], ["Sc", 0.8418, 0.498, 0.9409], ["O", 0.3299, 0.1589, 0.9628], ["O", 0.5118, 0.8306, 0.8596], ["Sc", 0.3246, 0.7795, 0.8402], ["Sc", 0.1936, 0.6978, 0.6251], ["Nb", 0.8449, 0.4889, 0.6255], ["O", 0.6267, 0.8018, 0.6056], ["O", 0.6902, 0.3379, 0.9637], ["O", 0.9706, 0.9641, 0.9629], ["Sc", 0.8233, 0.9905, 0.939], ["Sc", 0.4692, 0.9314, 0.6793], ["Nb", 0.7965, 0.6572, 0.8829], ["O", 0.4965, 0.1215, 0.6966], ["O", 0.8499, 0.7433, 0.6699], ["O", 0.0758, 0.969, 0.6476], ["O", 0.9905, 0.4766, 0.9607], ["O", 0.4612, 0.2783, 0.8649], ["O", 0.1588, 0.301, 0.6061], ["O", 0.1487, 0.8485, 0.9637], ["O", 0.7228, 0.3621, 0.6018], ["Sc", 0.8855, 0.8429, 0.6306], ["Sc", 0.3593, 0.0279, 0.6245], ["O", 0.4212, 0.0148, 0.7457], ["O", 0.1624, 0.1754, 0.8638], ["Sc", 0.4526, 0.9163, 0.7823], ["O", 0.0438, 0.438, 0.6978], ["O", 0.8376, 0.013, 0.8672], ["O", 0.6244, 0.1546, 0.8653], ["O", 0.2042, 0.8525, 0.6033], ["Sc", 0.4673, 0.3545, 0.6378], ["Sc", 0.3482, 0.1851, 0.6957], ["O", 0.8517, 0.3686, 0.6526], ["Sc", 0.9894, 0.0156, 0.8844], ["Sc", 0.8992, 0.2545, 0.6771], ["Sc", 0.4007, 0.549, 0.8029], ["Nb", 0.4722, 0.6646, 0.6292], ["O", 0.1989, 0.9815, 0.7041], ["O", 0.8354, 0.6661, 0.9625], ["O", 0.6217, 0.5918, 0.7176], ["O", 0.6511, 0.0509, 0.7651], ["O", 0.9733, 0.144, 0.917], ["O", 0.0468, 0.6477, 0.6555], ["Sc", 0.4384, 0.0896, 0.8497], ["Sc", 0.0812, 0.844, 0.6758], ["O", 0.3287, 0.6545, 0.6037], ["O", 0.3428, 0.6583, 0.9622], ["O", 0.7851, 0.5017, 0.8671], ["O", 0.4219, 0.9832, 0.8156], ["O", 0.1454, 0.9684, 0.9153], ["Sc", 0.3439, 0.4975, 0.9421], ["O", 0.2537, 0.6571, 0.874], ["O", 0.2538, 0.7691, 0.7638], ["O", 0.3687, 0.4813, 0.8425], ["O", 0.6932, 0.4859, 0.6455], ["O", 0.1343, 0.6456, 0.8167], ["O", 0.8562, 0.6701, 0.6072], ["O", 0.8036, 0.1305, 0.604], ["O", 0.3194, 0.764, 0.7025], ["Sc", 0.6679, 0.003, 0.8768], ["O", 0.0646, 0.6939, 0.7081], ["O", 0.0177, 0.5385, 0.6046], ["O", 0.6991, 0.5272, 0.9157], ["O", 0.5026, 0.5108, 0.9625], ["O", 0.5191, 0.1782, 0.9164], ["Nb", 0.1213, 0.1632, 0.6322], ["O", 0.9947, 0.0097, 0.6043], ["Sc", 0.4462, 0.6505, 0.879], ["Sc", 0.662, 0.6597, 0.94], ["Nb", 0.6849, 0.5795, 0.682], ["O", 0.7904, 0.9411, 0.6444], ["O", 0.5121, 0.5002, 0.7757], ["Sc", 0.986, 0.3061, 0.9384], ["O", 0.5371, 0.5981, 0.6576], ["O", 0.8329, 0.1593, 0.9622], ["O", 0.779, 0.2522, 0.711], ["O", 0.508, 0.1999, 0.6433], ["O", 0.6811, 0.3863, 0.7454], ["O", 0.4938, 0.0041, 0.9626], ["O", 0.5125, 0.0003, 0.6059], ["Nb", 0.1566, 0.6164, 0.6836], ["Sc", 0.658, 0.1702, 0.9409], ["O", 0.288, 0.8877, 0.6562], ["Sc", 0.1845, 0.7743, 0.893], ["Sc", 0.2413, 0.8542, 0.729], ["O", 0.2876, 0.9124, 0.8631], ["O", 0.1636, 0.3525, 0.9602], ["O", 0.4946, 0.6746, 0.9192], ["O", 0.2198, 0.4695, 0.7849]]}, "definitions": "The barrier for holes is the channel's valence edge less the insulator's, and that for electrons is the insulator's conduction edge less the channel's. By our own rule, the glass's valence edge passes over one filled level for every 20 anions, which in oxides usually puts it 0.2 to 0.7 eV under the highest, and with nitrogen can put it further. Its conduction edge passes over up to as many empty levels that are spread over fewer than ten atoms.", "run_times": ["r²SCAN and HSE06 on the channel's crystal (4 atoms): 11 s on 16 vCPUs (Intel Xeon).", "melt, quench and vibrations of the glass with PET-MAD, 6 runs (101 atoms): 1,791 to 2,035 s each on 4 vCPUs (AMD EPYC).", "r²SCAN relaxation of the glass in the DFT code, 6 runs (101 atoms): 154 to 974 s each on 16 vCPUs (AMD EPYC, Intel Xeon).", "levels of the glass in the DFT code, once with HSE06 and twice with dielectric-dependent PBE0, 6 runs (101 atoms): 238 to 1,320 s each on 16 vCPUs (AMD EPYC, Intel Xeon).", "melt and quench of the insulator on the channel with PET-MAD, 10 runs (289 atoms): 1,295 to 3,880 s each on 16 vCPUs (AMD EPYC).", "r²SCAN relaxation of the stack in the DFT code, 10 runs (379 atoms): 426 to 874 s each on 16 vCPUs (AMD EPYC, Intel Xeon)."]}